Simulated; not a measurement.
{"formula": "Cu3V2O8", "space_group": "P-1", "property": "vacancy", "of": {"defect": "O vacancy", "site": ["O", "2i", 0.3106, 0.6444, 0.167], "charge": 0}, "method": {"name": "r²SCAN supercell, relaxed in a fixed cell", "program": "dft", "known_error": "In 25 pure metals the vacancy's energy was 0.3 eV from the measured one on average and up to 1.1 eV off, and O's in twelve oxides 0.8 eV and up to 1.9; no alloy or metallic compound was checked, and of magnetic compounds only two oxides, whose O vacancies were 0.3 and 0.9 eV too high."}, "notes": ["Those differ slightly, which adds to the error of any difference between the runs, and can by itself fail a check.", "It is in an antiferromagnetic supercell of 104 atoms that repeats every 10.8 Å.", "In the compound the chemical potential of O is at most its element's, and wherever it is lower, the vacancy costs less by as much.", "Only the neutral defect was calculated, though in a crystal with a gap a charged one may cost less.", "An element's sites are numbered in the order in which the structure lists them.", "The remaining notes are on the crystal's structure and ground state.", "r²SCAN can choose the wrong magnetic order, or give one to a crystal that really has none."], "caution": "The crystal's structure or ground state is in some doubt; see the notes after the results.", "values": {"formation_energy_with_its_atom_put_in_its_element_eV": 2.77, "the_same_with_no_atom_moved_eV": 4.28, "element_as": "O₂ molecules", "change_of_net_moment_muB": null}, "structure": {"cell": {"a": 5.079, "b": 5.415, "c": 6.501, "alpha": 69.46, "beta": 87.89, "gamma": 68.81}, "sites": [["Cu", "1a", 0, 0, 0], ["Cu", "2i", 0.2636, 0.1872, 0.329], ["V", "2i", 0.3668, 0.3421, 0.7853], ["O", "2i", 0.1374, 0.6698, 0.6518], ["O", "2i", 0.2282, 0.1975, 0.0325], ["O", "2i", 0.3106, 0.6444, 0.167], ["O", "2i", 0.3796, 0.1396, 0.6222]], "relaxed_in": "r²SCAN", "starting_structure": "a measured one from the Crystallography Open Database"}, "ground_state": {"method": "r²SCAN", "program": "dft", "energy_above_hull_meV_per_atom": 7, "magnetic_order": "antiferromagnetic"}, "notes_on_the_results": {"notes": ["Of the sites that DFT relaxed, the cheapest is O3.", "Relaxing moves the nearest atoms: 1 V by 0.12 Å inwards; 1 Cu by 0.65 Å outwards. That counts only the distance from the site, and the whole move is up to 1.16 Å. The distances that shorten by 0.4 Å or more, to under 3.6 Å, are 1 O–V from 2.75 to 1.84 Å, 2 Cu–O from 2.42 to 1.93 Å, 1 V–V from 3.57 to 3.00 Å, 1 Cu–O from 3.26 to 2.00 Å, 1 Cu–O from 3.42 to 2.11 Å, 1 Cu–V from 3.55 to 3.06 Å and 21 more, which may include new bonds. Further out, 2 Cu and 1 O move by 0.6 to 2.1 Å.", "It has a net moment of 1.50 μB. This cell's electrons don't divide between the spins in whole numbers, as a lone defect's would, so its moment is unsure. The crystal's gap in r²SCAN is 1.13 eV, and the vacancy leaves 4.0 electrons in it, about 0.6 eV above the valence band, and 1.0 electrons in levels about 0.2 eV under the conduction band. Its empty levels lie down to about 0.1 eV under the conduction band, and further filled levels lie up to about 0.2 eV above the valence band. In so small a cell, the vacancy's energy can lie 0.5 eV from a lone one's.", "A learned potential (PET-OMat) gave DFT its first guesses. It also pushed the atoms around this vacancy to look for other minima, and the lowest that it reached in that way led DFT to the form that counts. Such a search can miss a still lower one. Also relaxed: O1 from a pushed guess, 0.11 eV higher (its largest move is Cu's 0.80 Å, its shortest new contact is O–V at 1.85 Å and its highest filled level lies about 1.0 eV above the valence band); O2 from its first guess, 0.88 eV higher (its largest move is O's 0.41 Å and its highest filled level lies about 0.5 eV above the valence band); O4, 0.89 eV higher (its largest move is O's 0.54 Å, its shortest new contact is O–V at 2.18 Å and its highest filled level lies about 0.7 eV above the valence band); O2 from a pushed guess, 0.96 eV higher; O1 from the undistorted crystal, 1.13 eV higher. The calculation didn't finish for a second starting structure for O1, which might be lower.", "The remaining notes are on the crystal's structure and ground state.", "Another structure of this formula, a measured one (COD 9015127) in space group P2_1/c, lies 5 meV per atom below the crystal.", "Without a U, the gap in r²SCAN of a compound with moments on an open d shell can be several times too narrow."]}, "run_times": {"this_property": ["The learned potential PET-OMat, relaxations of a supercell with a vacancy (103 atoms, 4 defect positions): 6.6 min on 16 vCPUs (AMD EPYC).", "r²SCAN relaxation in a fixed cell, 2 runs (103 atoms, 8 k-points, spin-polarised): 58 min (11 steps) and 63 min (15 steps) on 16 vCPUs (AMD EPYC).", "r²SCAN single point, 14 runs (spin-polarised): from 10 s (26 atoms, 72 k-points) to 4.1 min (103 atoms, 18 k-points) on 16 vCPUs (AMD EPYC), summing to 25 min.", "r²SCAN relaxation in a fixed cell, 9 runs (8 k-points, spin-polarised): from 3.1 min (104 atoms, 8 steps) to 9.9 min (103 atoms, 20 steps) on 16 vCPUs (AMD EPYC), summing to 54 min.", "r²SCAN single point, 4 runs (103 atoms, 8 k-points, spin-polarised): 5.0 to 7.2 min each on 16 vCPUs (AMD EPYC), summing to 24 min.", "r²SCAN relaxation in a fixed cell, with its SCF unconverged (103 atoms, 8 k-points, spin-polarised, 2 steps): 29 min on 16 vCPUs (AMD EPYC).", "r²SCAN relaxation in a fixed cell, unfinished (103 atoms, 8 k-points, spin-polarised): 5.0 h on 32 vCPUs (AMD EPYC).", "Together these used 230 vCPU-hours.", "Its runs, timed or not, include those on the perfect crystal, but not any shared ones behind its element's energy."]}}